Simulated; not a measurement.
{"material": "amorphous SiO₂/largely crystalline HfO₂ with an oxide layer of 50% Al and 50% Ce, at 10.9×10¹⁴ cations/cm²", "family": "thinner and thicker dipole layers between amorphous silica and largely crystalline hafnia", "design": {"dopant": "Al", "codopant": "Ce", "share": 50, "cations": 12}, "added_cations_1e14_per_cm2": {"Al": 5.44, "Ce": 5.44}, "method": "Learned potentials made this structure. NEP89 quenched the two films, and PET-MAD relaxed them, and then, with every mass set to 25 u, melted the middle of the stack at 5000 K, held it at 3200 K for 4.5 ps, cooled it to 1400 K in 9 ps and then to 100 K, and relaxed it. r²SCAN at 500 eV (PAW, Γ point, dipole correction) then relaxed it for up to 12 steps, towards 0.12 eV/Å. Atoms tagged 0 stayed where the potentials put them, and those tagged 2 moved as one body. The undoped stacks' and crystalline oxides' values were calculated beforehand in the DFT code, with the same PAW files. A threshold shift is the vacuum step of a blank, which is the same stack with a layer of HfO₂, less this stack's. The blank's layer has as many cations as this one. What HSE06 adds to the blank is taken from a blank with eight. No cell was tested for whether bonds still join the silica to the hafnia.", "check_against_measurements": "At this dose the method failed its check. With La, Al and Y, mean shifts from the blank were 0.37 V off, where predicting no shift gives 0.29, though the three came out in the measured order. From the stack with no layer, which wasn't the check's zero, they were 0.20 V off. The measured values were interpolated or scaled from other doses, and the other elements and quantities are unchecked at this one. Measured with Al alone, in other stacks: +40 mV for each 10¹⁴/cm² (Suarez-Segovia et al., IEEE Electron Device Letters), and +0.12 V for 0.56 nm of its oxide (Zheng et al., IEEE Transactions on Electron Devices, 2022). No measured shift was compared for Ce.", "limits": "There is no silicon channel, gate metal or fixed charge, and the layer was put at the interface by hand. The potentials have no explicit long-range electrostatics. PET-MAD's energies favour large dipoles more than r²SCAN's do, so it probably exaggerates differences between layers. The slab's free faces can set its gap. The melt's height is fixed by an assumed volume for each oxide, which the added thickness mostly repeats.", "note": "This is one small glass. Its step scatters from glass to glass by 0.6 to 1.2 V, depending on the layer, so only the mean of many is a prediction. A state's shares are as the DFT code divides it among the atoms, and another division would give other shares.", "zero_of_the_shifts": "The blank only adds HfO₂ to HfO₂, which should shift nothing, yet its vacuum step lies 0.41 ± 0.05 V from that of the stack with no layer, for an unknown cause. So the zero of these shifts is unsure by about that much, and those from the blank were mostly more negative than the measured ones.", "threshold_shift_of_all_cells_V": {"mean": -0.475, "standard_error": 0.065, "cells": 122, "mean_from_the_stack_with_no_layer": -0.058}, "r2SCAN": {"vacuum_step_hafnia_less_silica_eV": -1.498, "slab_gap_eV": 1.18, "highest_filled_state_shares": {"Si": 0.03, "O": 0.93, "Hf": 0.0, "Al": 0.0, "Ce": 0.04}, "lowest_empty_state_shares": {"Si": 0.0, "O": 0.04, "Hf": 0.0, "Al": 0.0, "Ce": 0.96}, "threshold_shift_V": -0.116, "largest_force_left_eV_per_angstrom": 0.04, "dopants": {"Al": {"effective_coordination_number": 4.1, "oxygen_bond_angstrom": 1.767, "share_of_its_oxygens_on_Si": 0.39, "share_of_its_oxygens_on_Hf": 0.3}, "Ce": {"effective_coordination_number": 4.07, "oxygen_bond_angstrom": 2.139, "share_of_its_oxygens_on_Si": 0.3, "share_of_its_oxygens_on_Hf": 0.39}}, "Si_O_Si_bridges": 40, "oxygens_on_one_Si": 16, "O_O_bonds": 0}, "structure_from_the_learned_potentials": {"cell_angstrom": [10.5, 10.5, 30.0], "elements": "Si O Si O O Si Si O Si O O O O Si O Si O O O O Si O Si O O Si Si Si O O O O Si O O Si O O O Si O O O Si O Si O O O O O O O Si Si O O O O O O O Si Si Si O Si O O Si O O Hf Hf Hf Hf Hf O O O Hf Hf O Hf Hf O O O O O O Hf O O O O O O Hf Hf O Hf O O O O O O Hf O O O Hf O Hf O Hf Hf O O O O O Hf O Hf O O O O O Hf Hf O Hf Hf O O O O O O O O O O O O Al Ce O Al O Ce O O Al Ce O O Al O Al O O O O O O O Ce Ce O O O Al Ce", "tags": "111100101001000000000101111000010101001010100010101100110001111111110011222122222111221121121212111112121112121222121121221212121221122121112122111111111111111111111111111111111", "positions_angstrom": [[7.294, 4.819, 8.986], [4.788, 5.441, 11.41], [9.908, 8.388, 11.642], [5.549, 2.746, 18.451], [0.617, 8.298, 5.654], [5.634, 7.336, 8.334], [5.652, 4.053, 11.462], [6.863, 6.361, 8.784], [9.394, 0.275, 16.859], [8.092, 10.269, 7.73], [0.619, 5.64, 5.789], [4.909, 7.957, 9.651], [3.835, 1.949, 5.163], [0.667, 4.243, 6.62], [4.625, 6.351, 7.508], [8.202, 0.136, 6.136], [4.425, 3.103, 7.405], [7.179, 9.641, 5.324], [0.771, 4.534, 8.218], [8.822, 2.155, 8.364], [4.677, 1.736, 8.243], [6.32, 3.968, 9.956], [8.435, 2.931, 6.997], [2.465, 8.928, 9.356], [9.018, 6.995, 11.458], [3.219, 5.594, 11.032], [4.856, 9.829, 12.572], [1.352, 7.004, 6.25], [7.817, 1.752, 6.013], [5.42, 7.312, 5.162], [9.778, 3.491, 6.297], [0.023, 8.982, 10.273], [3.579, 0.453, 5.806], [7.69, 1.402, 12.69], [2.006, 3.444, 6.187], [3.543, 8.404, 10.398], [9.753, 10.49, 5.655], [1.272, 7.04, 7.883], [2.987, 7.216, 11.398], [5.799, 8.831, 5.728], [3.798, 9.743, 11.341], [2.869, 7.014, 5.701], [0.453, 8.003, 12.85], [7.788, 0.97, 8.778], [6.238, 1.427, 8.567], [0.658, 9.84, 6.151], [8.746, 4.952, 9.67], [2.009, 0.063, 5.597], [0.518, 6.097, 10.265], [0.725, 9.852, 7.76], [7.999, 0.429, 10.265], [4.569, 8.5, 13.478], [3.978, 0.544, 7.384], [3.627, 3.347, 6.009], [10.207, 3.987, 13.49], [1.356, 0.749, 10.154], [5.976, 8.555, 7.321], [4.214, 4.76, 5.41], [7.401, 4.099, 7.52], [2.392, 4.314, 11.57], [0.355, 5.296, 14.13], [3.801, 1.889, 9.582], [9.613, 5.566, 10.871], [1.387, 5.832, 8.944], [7.77, 0.101, 11.821], [4.663, 2.818, 11.804], [1.114, 9.848, 9.368], [9.814, 4.394, 11.941], [4.566, 9.791, 5.246], [4.319, 6.324, 5.906], [8.863, 9.479, 12.279], [2.914, 5.626, 9.418], [6.994, 4.45, 23.306], [9.581, 2.697, 24.405], [4.331, 9.699, 24.397], [0.588, 9.85, 20.637], [9.583, 9.697, 24.402], [8.434, 0.95, 24.83], [5.585, 6.198, 22.822], [2.863, 6.199, 23.017], [1.747, 4.45, 23.309], [0.995, 5.74, 19.727], [1.831, 4.406, 21.204], [9.164, 3.012, 21.008], [9.58, 6.196, 24.404], [5.625, 4.453, 24.781], [4.459, 4.127, 20.593], [9.575, 6.286, 19.86], [0.374, 7.952, 24.771], [2.319, 9.385, 16.553], [9.575, 1.079, 20.932], [1.747, 7.95, 23.301], [6.468, 9.906, 15.057], [8.433, 4.45, 24.833], [4.228, 10.011, 18.762], [0.374, 4.445, 24.778], [7.455, 7.713, 17.785], [6.0, 7.361, 15.774], [3.019, 8.212, 19.065], [0.458, 3.018, 17.813], [6.101, 4.898, 16.917], [6.996, 7.945, 23.302], [3.183, 6.209, 19.695], [2.86, 2.702, 23.021], [6.872, 0.921, 21.14], [6.695, 9.642, 19.342], [4.57, 7.542, 17.813], [0.336, 2.692, 22.823], [2.787, 2.654, 20.726], [8.115, 6.196, 23.011], [1.528, 8.116, 20.993], [5.581, 2.708, 22.821], [6.997, 0.95, 23.303], [2.86, 9.701, 23.009], [8.265, 0.455, 19.496], [5.623, 0.951, 24.77], [2.835, 0.624, 17.519], [5.253, 10.012, 20.682], [8.434, 7.943, 24.83], [7.323, 4.154, 21.243], [8.11, 2.702, 23.016], [3.184, 7.954, 24.828], [1.731, 1.009, 21.241], [4.331, 2.701, 24.407], [9.282, 9.184, 19.908], [1.745, 0.95, 23.303], [6.791, 7.779, 21.232], [3.184, 0.948, 24.828], [1.734, 9.964, 18.985], [0.333, 9.701, 22.817], [5.625, 7.95, 24.774], [4.974, 6.29, 20.767], [5.993, 2.787, 20.425], [3.183, 4.453, 24.838], [4.332, 6.2, 24.407], [8.05, 7.504, 19.686], [5.583, 9.696, 22.814], [4.26, 8.24, 20.746], [6.252, 6.09, 19.305], [9.272, 3.659, 17.074], [0.34, 6.195, 22.824], [10.467, 3.66, 19.732], [0.374, 0.945, 24.777], [8.107, 9.697, 23.02], [1.492, 4.739, 18.04], [7.924, 2.514, 19.425], [4.494, 0.629, 13.441], [3.554, 3.627, 16.248], [5.472, 0.912, 14.883], [5.912, 9.386, 17.151], [8.854, 3.558, 14.259], [0.853, 8.38, 16.952], [6.453, 2.35, 14.983], [3.876, 4.375, 17.858], [9.639, 0.968, 15.447], [0.725, 2.699, 13.538], [0.687, 1.469, 14.786], [2.718, 2.124, 11.316], [7.801, 0.462, 17.359], [9.874, 9.26, 16.956], [7.432, 2.88, 13.568], [10.0, 1.082, 18.203], [10.367, 6.919, 14.214], [2.498, 2.33, 18.768], [8.684, 7.276, 14.477], [1.281, 7.38, 18.318], [1.465, 1.771, 16.401], [1.571, 0.154, 13.978], [0.978, 7.599, 15.378], [4.416, 1.387, 20.754], [6.845, 7.866, 14.018], [2.354, 8.867, 14.179], [4.507, 0.634, 16.354], [6.756, 4.169, 12.607], [6.388, 9.695, 12.051], [6.122, 6.559, 17.468], [7.269, 3.125, 17.006]]}, "structure_after_r2SCAN": {"cell_angstrom": [10.5, 10.5, 30.0], "elements": "Si O Si O O Si Si O Si O O O O Si O Si O O O O Si O Si O O Si Si Si O O O O Si O O Si O O O Si O O O Si O Si O O O O O O O Si Si O O O O O O O Si Si Si O Si O O Si O O Hf Hf Hf Hf Hf O O O Hf Hf O Hf Hf O O O O O O Hf O O O O O O Hf Hf O Hf O O O O O O Hf O O O Hf O Hf O Hf Hf O O O O O Hf O Hf O O O O O Hf Hf O Hf Hf O O O O O O O O O O O O Al Ce O Al O Ce O O Al Ce O O Al O Al O O O O O O O Ce Ce O O O Al Ce", "tags": "111100101001000000000101111000010101001010100010101100110001111111110011222122222111221121121212111112121112121222121121221212121221122121112122111111111111111111111111111111111", "positions_angstrom": [[7.293, 4.819, 8.982], [4.836, 5.422, 11.405], [10.04, 8.352, 11.636], [6.309, 2.797, 18.258], [0.617, 8.298, 5.654], [5.634, 7.336, 8.334], [5.699, 4.03, 11.45], [6.863, 6.361, 8.784], [9.989, 0.236, 16.713], [8.092, 10.269, 7.73], [0.619, 5.64, 5.789], [4.952, 7.959, 9.67], [3.835, 1.949, 5.163], [0.667, 4.243, 6.62], [4.625, 6.351, 7.508], [8.202, 0.136, 6.136], [4.425, 3.103, 7.405], [7.179, 9.641, 5.324], [0.771, 4.534, 8.218], [8.822, 2.155, 8.364], [4.677, 1.736, 8.243], [6.318, 3.945, 9.927], [8.435, 2.931, 6.997], [2.515, 8.942, 9.395], [9.095, 6.978, 11.538], [3.272, 5.598, 11.032], [5.106, 9.808, 12.534], [1.352, 7.004, 6.25], [7.817, 1.752, 6.013], [5.42, 7.312, 5.162], [9.778, 3.491, 6.297], [0.063, 8.921, 10.232], [3.579, 0.453, 5.806], [7.923, 1.423, 12.617], [2.006, 3.444, 6.187], [3.6, 8.414, 10.424], [9.753, 10.49, 5.655], [1.272, 7.04, 7.883], [3.059, 7.224, 11.436], [5.799, 8.831, 5.728], [3.92, 9.711, 11.413], [2.869, 7.014, 5.701], [0.649, 8.017, 12.795], [7.788, 0.97, 8.778], [6.238, 1.427, 8.567], [0.658, 9.84, 6.151], [8.726, 4.959, 9.714], [2.009, 0.063, 5.597], [0.532, 6.099, 10.261], [0.725, 9.852, 7.76], [8.15, 0.414, 10.222], [4.874, 8.464, 13.435], [3.978, 0.544, 7.384], [3.627, 3.347, 6.009], [10.425, 3.993, 13.445], [1.361, 0.716, 10.16], [5.976, 8.555, 7.321], [4.214, 4.76, 5.41], [7.401, 4.099, 7.52], [2.436, 4.331, 11.561], [0.626, 5.285, 14.044], [3.814, 1.878, 9.592], [9.645, 5.547, 10.881], [1.401, 5.832, 8.939], [7.964, 0.106, 11.772], [4.722, 2.804, 11.824], [1.139, 9.834, 9.354], [9.908, 4.356, 11.925], [4.566, 9.791, 5.246], [4.319, 6.324, 5.906], [9.022, 9.467, 12.294], [2.931, 5.658, 9.426], [7.759, 4.422, 23.132], [10.346, 2.668, 24.23], [5.096, 9.671, 24.223], [1.258, 9.854, 20.473], [10.349, 9.668, 24.228], [9.2, 0.922, 24.656], [6.35, 6.169, 22.647], [3.628, 6.17, 22.843], [2.512, 4.422, 23.134], [1.732, 5.648, 19.53], [2.561, 4.352, 21.022], [9.889, 2.972, 20.831], [10.346, 6.167, 24.23], [6.39, 4.424, 24.607], [5.194, 4.097, 20.427], [10.323, 6.254, 19.67], [1.14, 7.923, 24.596], [2.855, 9.416, 16.194], [10.303, 1.032, 20.756], [2.513, 7.922, 23.126], [6.958, 9.895, 14.871], [9.198, 4.422, 24.658], [4.803, 9.961, 18.68], [1.139, 4.417, 24.604], [8.138, 7.697, 17.617], [6.521, 7.406, 15.681], [3.682, 8.161, 19.044], [1.142, 2.993, 17.64], [6.809, 4.91, 16.688], [7.762, 7.916, 23.128], [3.882, 6.15, 19.576], [3.626, 2.673, 22.846], [7.594, 0.892, 20.976], [7.335, 9.614, 19.205], [5.265, 7.507, 17.778], [1.101, 2.664, 22.648], [3.522, 2.619, 20.545], [8.88, 6.167, 22.836], [2.296, 8.154, 20.811], [6.347, 2.679, 22.647], [7.763, 0.921, 23.128], [3.625, 9.672, 22.835], [8.929, 0.406, 19.351], [6.389, 0.923, 24.595], [3.396, 0.564, 17.368], [5.929, 9.991, 20.551], [9.2, 7.914, 24.656], [8.072, 4.128, 21.071], [8.875, 2.673, 22.842], [3.949, 7.925, 24.653], [2.486, 0.954, 21.048], [5.096, 2.673, 24.233], [9.963, 9.144, 19.742], [2.51, 0.921, 23.129], [7.572, 7.709, 21.062], [3.949, 0.92, 24.654], [2.298, 9.871, 18.72], [1.098, 9.672, 22.643], [6.39, 7.922, 24.599], [5.717, 6.235, 20.607], [6.735, 2.777, 20.242], [3.949, 4.424, 24.664], [5.098, 6.172, 24.232], [8.776, 7.434, 19.503], [6.348, 9.667, 22.64], [5.017, 8.177, 20.651], [6.984, 6.013, 19.127], [9.996, 3.702, 16.887], [1.105, 6.166, 22.649], [11.182, 3.634, 19.551], [1.14, 0.916, 24.602], [8.872, 9.668, 22.846], [2.235, 4.67, 17.842], [8.655, 2.468, 19.269], [4.837, 0.584, 13.451], [4.238, 3.477, 16.068], [5.92, 0.87, 14.803], [6.52, 9.353, 17.06], [9.063, 3.587, 14.244], [1.507, 8.37, 16.839], [6.832, 2.34, 14.911], [4.608, 4.322, 17.618], [10.137, 0.955, 15.299], [0.957, 2.724, 13.443], [1.167, 1.463, 14.638], [2.73, 2.127, 11.342], [8.41, 0.384, 17.226], [10.519, 9.239, 16.787], [7.662, 2.92, 13.452], [10.624, 1.073, 18.014], [10.711, 6.921, 14.197], [3.167, 2.26, 18.593], [9.05, 7.269, 14.498], [2.024, 7.311, 18.126], [2.049, 1.727, 16.191], [1.977, 0.239, 13.645], [1.465, 7.543, 15.251], [5.16, 1.392, 20.57], [7.264, 7.893, 13.87], [2.66, 8.871, 13.968], [5.11, 0.574, 16.333], [6.879, 4.161, 12.528], [6.585, 9.701, 11.91], [6.808, 6.544, 17.33], [7.993, 3.132, 16.733]]}, "run_times": ["melt and quench of 2 cells with the learned potential PET-MAD, 64 runs (177 atoms): 2,208 to 4,843 s each on 4 vCPUs (AMD EPYC, Intel Xeon).", "r²SCAN relaxation, 127 runs (177 atoms): 506 to 12,526 s each on 16 vCPUs (AMD EPYC, Intel Xeon).", "HSE06 single point, 4 runs (177 atoms): 598 to 713 s each on 16 vCPUs (AMD EPYC).", "r²SCAN relaxation, with no result as it passed its time limit: 21,604 s on 16 vCPUs (AMD EPYC)."]}